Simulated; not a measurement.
{"formula": "Ba2Cu(AsO4)2", "space_group": "C2/m", "property": "relaxed structure and formation energy", "method": {"name": "r²SCAN", "program": "dft", "known_error": "On oxides and halides in our tests, it missed measured formation enthalpies by 0.07 eV per atom and volumes by 1% on average. Its competing phases and elements may have used any of our builds. Put on one zero, their energies agreed within 0.13 meV per atom in nine of ten, but about one magnetic run in fifty ended in another state."}, "notes": ["A learned potential took the relaxation's first steps, and DFT finished it. No distortion of lower symmetry was looked for, except any that an order of spins or orbitals brings, so the crystal may be unstable against one.", "The hull is built from a list of measured and predicted phases of these elements, in the same method. Most of those were relaxed by a learned potential and then loosely by DFT, which in a few left the potential's cell as it was.", "In our tests the cohesive energies of 22 transition metals missed by 0.4 eV per atom on average, and a compound carries its elements' errors in proportion.", "A label such as O1 counts that element's sites, in the structure's order.", "The formation energy is relative to bcc Ba, fcc Cu, black As (not its usual form) and O₂ molecules.", "Our list of phases has no other structure of this formula, so none was compared.", "Its gap is called direct or indirect in the zone of the magnetic cell, which is twice as large as the crystal's primitive cell and folds its bands.", "r²SCAN can choose the wrong magnetic order, or give one to a crystal that really has none."], "caution": "Some of these results are doubtful; see the notes after them.", "structure": {"cell": {"a": 12.417, "b": 5.323, "c": 7.095, "beta": 106.93}, "sites": [["Ba", "4i", 0.3266, 0, 0.283], ["Cu", "2a", 0, 0, 0], ["As", "4i", 0.3667, 0, 0.7978], ["O", "4i", 0.2337, 0, 0.6473], ["O", "4i", 0.4567, 0, 0.6641], ["O", "8j", 0.1212, 0.2443, 0.0507]], "relaxed_in": "r²SCAN", "before_relaxation": {"source": "a calculated one, made by putting other elements into a structure from the Materials Project or the Crystallography Open Database and relaxing it with the learned potential PET-OMat", "space_group": "C2/m", "cell": {"a": 12.62, "b": 5.376, "c": 7.236, "beta": 106.88}, "sites": [["Ba", "4i", 0.3279, 0, 0.2822], ["Cu", "2a", 0, 0, 0], ["As", "4i", 0.3667, 0, 0.7963], ["O", "4i", 0.233, 0, 0.6484], ["O", "4i", 0.456, 0, 0.6607], ["O", "8j", 0.1213, 0.2431, 0.0507]]}}, "values": {"formation_energy_eV_per_atom": -2.048, "energy_above_hull_meV_per_atom": 5, "cohesive_energy_eV_per_atom": 4.85, "band_gap_eV": 1.88, "gap_is_direct": false, "least_direct_gap_eV": 1.94, "density_g_per_cm3": 4.56, "volume_Å3_per_atom": 17.25, "magnetic_order": "antiferromagnetic", "kind_of_order_is_decided_in_this_method": true, "net_moment_μB_per_formula_unit": 0.0, "dimensions_of_bonding": 3, "is_polar": false, "nearest_neighbours_Å": {"As–O": 1.66, "Cu–O": 1.94, "Ba–O": 2.61}, "neighbours": {"Ba": "9 O at 2.61 to 3.12 Å", "Cu": "4 O at 1.94 Å [CuO₄ square, angles 84 to 96°]", "As": "4 O (1 at 1.66, 1 at 1.69 and 2 at 1.71 Å) [AsO₄ tetrahedron, angles 105 to 114°]", "O1": "1 As at 1.69 Å and 3 Ba (2 at 2.85 and 1 at 3.12 Å)", "O2": "1 As at 1.66 Å and 2 Ba at 2.61 and 2.72 Å", "O3": "1 As at 1.71 Å, 1 Cu at 1.94 Å (As–O–Cu 125°) and 2 Ba at 2.91 and 2.96 Å"}, "shortest_distances_of_other_pairs_Å": {"Ba–Cu": 3.97}, "lowest_mixture_of_other_formulas": [{"formula": "Ba3(AsO4)2", "space_group": "R-3m", "share_of_atoms": 0.5, "formation_energy_eV_per_atom": -2.524, "structure_is_from": "the Materials Project"}, {"formula": "BaCuAs2O7", "space_group": "P2_1/c", "share_of_atoms": 0.423, "formation_energy_eV_per_atom": -1.728, "structure_is_from": "the Materials Project"}, {"formula": "CuO", "space_group": "C2/c", "share_of_atoms": 0.077, "formation_energy_eV_per_atom": -0.771, "structure_is_from": "the Materials Project"}], "energy_above_that_mixture_meV_per_atom": 5}, "notes_on_the_results": {"notes": ["Through its 9 O, Ba shares edges with 5 Ba, 1 Cu and 4 As, and corners with 2 Ba, 2 Cu and 1 As. Through its 4 O, Cu shares edges with 2 Ba, and corners with 4 Ba and 4 As. Through its 4 O, As shares edges with 4 Ba, and corners with 1 Ba and 2 Cu.", "Without a U, the gap in r²SCAN of a compound with moments on an open d shell can be several times too narrow."]}, "run_times": {"relaxation_and_ground_state": ["The learned potential PET-MAD, first guess at the structure, which DFT may not use (13 atoms): 17 s on 4 vCPUs (Intel Xeon).", "r²SCAN single point, 5 runs (13 atoms): from 9 s (48 k-points, light settings) to 19 s (48 k-points, spin-polarised) on 4 vCPUs (AMD EPYC), summing to 72 s.", "r²SCAN single point, 8 runs (spin-polarised): from 8 s (26 atoms, 25 k-points, light settings) to 43 s (26 atoms, 96 k-points) on 16 vCPUs (AMD EPYC), summing to 2.1 min.", "r²SCAN relaxation (13 atoms, 48 k-points, spin-polarised, 5 steps): 10 s on 16 vCPUs (AMD EPYC).", "r²SCAN single point with band energies, 3 runs (26 atoms, 96 k-points, spin-polarised): from 30 s (bands at 15 k-points) to 66 s (bands at 107 k-points) on 16 vCPUs (AMD EPYC), summing to 2.5 min.", "Together these used 83 vCPU-minutes."]}}